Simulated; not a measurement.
{"material": "Hf0.5Zr0.5O2 with Sr on 3.12% of the cation sites and compensating vacancies on 1.56% of the O sites, as a (001) film at +1% biaxial strain", "series": ["Hf0.5Zr0.5O2 with 1 Sr on cation sites and 1 anion vacancy, in a cell of 32 formula units, as a (001) film: the strain changes", "Fluorite oxides with 1 Sr on cation sites and 1 anion vacancy, in a cell of 32 formula units, as a (001) film at +1% strain: the host changes", "Hf0.5Zr0.5O2 with 1 X on cation sites and 1 anion vacancy, in a cell of 32 formula units, as a (001) film at +1% strain: the element X changes"], "method": "Plane-wave PAW DFT in our DFT code, with static nuclei, in a neutral periodic cell of 32 formula units, Zr16Hf15SrO63. Structures were searched with the learned potential PET-MAD, which also proposed the steps, and relaxed on r²SCAN+rVV10's forces at the k-point (¼, ¼, ¼). Values in r²SCAN, PBEsol and LDA are each relaxed again in that functional, on its own lattice, and HSE06's are single points on the r²SCAN+rVV10 structures. Energies, gaps and charges are taken on four k-points that include Γ, after a search for lower electronic states, which also tries spin in the main method, and in the others if the gap is narrow. A gap is between the last filled and the first empty level there, a defect's included. The smooth cutoff is centred at 570 eV, or 510 eV in HSE06. The film is a bulk cell with no surfaces, whose plane is held at this strain from the same composition's stress-free polar phase (positive is tensile). It can stretch and shear out of that plane. The polar phase's long axis is a, its polar and spacer layers alternate along b, and its polar axis is c. Space groups are those of the pure oxides. The starting state was tested for a plateau by relaxing its atoms further, towards 0.001 eV/Å, and then its cell if they moved, and any fall of over 0.5 meV per formula unit was kept. The reversed states and any minimum on a route weren't tested so. The cations are in one fixed quasi-random arrangement. Coordinations are Hoppe's effective ones, with their weighted bond lengths. The dopants' and vacancies' sites aren't searched again in the reversed state, so it can differ in energy. Uniform reversal is a climbing elastic band on which the rows of anions along c are held in step, as is the ions' net shift along a and b. The atoms are otherwise free. A barrier is its top over the starting state. That top wasn't tested for a second unstable direction, so a lower way may lie beside it. The polarisation is half the charge that a reversal moves along c, by Berry phases. Those phases, and the images' and the reversed state's energies, are at (¼, ¼, ¼). The steepest slope is the field along c at which the band's own path would run downhill throughout. Nothing is relaxed in a field, so it only estimates the intrinsic coercive field. Real films switch by nuclei and moving walls, at lower fields. The free path holds no atoms, and its barrier depends on the cell's size. It was searched with PET-MAD, on which its way between the saddles rests. The other methods have only the saddle that is highest in the main one.", "known_errors": ["The checks against measurements give mean differences, for r²SCAN+rVV10 unless another method is named. Our marks were set beforehand. A value's is in brackets, and changes between compositions or stresses have to be within 50% of their size, with 80% going the right way.", "The polarisation by the tetragonal route, against spontaneous ones inferred from Y-doped HfO2 films: 12% off on 3 values (mark 20%). This met our marks.", "That polarisation, against √3 times the remanent one of (111) HfO2 films with Ce, Y or Zr: 2.1 times as large on 5 values (mark 20%); the changes are 46% off; 2 of 2 go the right way. This missed our marks. A remanent value counts only the part of a film that is polar and switches.", "The steepest slope of a uniform reversal's energy against its polarisation, on the route where it's least, against the coercive fields along c of (111) HfO2 films with Ce, Y or Zr: 7.7 times as large on 5 values (mark 50%). This missed our marks. Films switch by nuclei and moving walls.", "Barriers have no measured values. Other dopants weren't checked, nor the effects of vacancies or strain.", "VASP's r²SCAN+rVV10 differs by 4% on 22 barriers (of 74 meV per formula unit on average).", "In undoped crystals, on 24 barriers (of 106 meV per formula unit on average), the differences from the RPA are 5% for r²SCAN+rVV10, 7% for r²SCAN, 5% for PBEsol, 9% for LDA and 12% for HSE06.", "The free path is searched twice, the second time harder, and the lower sound one is kept. ", "Our DFT code warns that the Berry phases' mesh is coarse, but 2×2×4 k-points changed 15 polarisations by 0.3% at most.", "Another quasi-random arrangement of the dopants changed 48 uniform barriers by 11% on average, and 37 meV per formula unit at most."], "doubts": ["Some of these results are doubtful; see the notes after them."], "starting_state": {"r²SCAN+rVV10": {"a_b_c_A": [5.314, 5.097, 5.056], "volume_per_cation_site_A3": 34.24, "by_element": {"Sr": {"coordination": 6.3, "bond_A": 2.45, "bader_charge_e": 1.59}, "Hf": {"coordination": 6.6, "bond_A": 2.135, "bader_charge_e": 2.73}, "Zr": {"coordination": 6.6, "bond_A": 2.149, "bader_charge_e": 2.69}, "O": {"coordination": 3.3, "bond_A": 2.144, "bader_charge_e": -1.36}}, "mean_anion_shifts_from_fluorite_A": {"tetragonal_along_a": 0.357, "polar_along_c": 0.271, "antipolar_along_c": 0.269}, "mean_stress_in_the_plane_GPa": 4.3}, "gap_eV": {"r²SCAN+rVV10": 3.99, "HSE06": 5.11}}, "uniform_reversal": {"by the tetragonal structure": {"motion": "The threefold oxygens go back through their fluorite sites, and the same layers end polar.", "barrier_meV_per_formula_unit": {"r²SCAN+rVV10": 56.4, "r²SCAN": 54.0, "PBEsol": 54.1, "LDA": 53.6, "HSE06": 53.2}, "polarisation_uC_per_cm2": {"r²SCAN+rVV10": 45.3, "r²SCAN": 43.2, "PBEsol": 46.1, "LDA": 48.6}, "steepest_slope_as_a_field_there_and_back_MV_per_cm": {"r²SCAN+rVV10": [11.2, 7.9], "r²SCAN": [11.0, 7.4], "PBEsol": [11.0, 7.9], "LDA": [10.9, 7.9]}, "reversed_state's_energy_meV_per_formula_unit": {"r²SCAN+rVV10": 26.1, "r²SCAN": 24.3, "PBEsol": 22.9, "LDA": 24.2}, "r²SCAN+rVV10": {"band": "It began as a straight one by the undistorted tetragonal structure, since a band by way of the relaxed tetragonal minimum was higher.", "anions'_mean_travel_against_the_cations_A": 0.511, "effective_charge_of_an_anion_over_that_travel_e": -1.92, "images": {"charge_switched_uC_per_cm2": [0.0, 6.3, 12.8, 19.9, 27.8, 35.9, 44.3, 53.2, 58.9, 69.7, 77.7, 84.4, 90.6], "energy_meV_per_formula_unit": [0.0, 6.0, 20.3, 36.7, 48.8, 53.7, 54.4, 55.7, 56.2, 52.4, 42.2, 31.2, 26.1], "largest_force_left_eV_per_A": 0.03}}, "top": {"r²SCAN+rVV10": {"a_b_c_A": [5.314, 5.097, 5.067], "angles_deg": [90.8, 90.0, 90.0], "volume_per_cation_site_A3": 34.31, "by_element": {"Sr": {"coordination": 6.8, "bond_A": 2.422, "bader_charge_e": 1.59}, "Hf": {"coordination": 6.1, "bond_A": 2.122, "bader_charge_e": 2.73}, "Zr": {"coordination": 6.1, "bond_A": 2.135, "bader_charge_e": 2.69}, "O": {"coordination": 3.1, "bond_A": 2.133, "bader_charge_e": -1.36}}, "mean_anion_shifts_from_fluorite_A": {"tetragonal_along_a": 0.308, "polar_along_c": -0.058, "antipolar_along_c": -0.054}, "mean_stress_in_the_plane_GPa": 3.6}, "gap_eV": {"r²SCAN+rVV10": 4.24, "HSE06": 5.38}}}, "with the layers changing roles": {"motion": "The spacer layers turn polar as the polar ones turn into spacers. Halfway is the Pbcn structure, or the tetragonal one where the antipolar shift vanishes.", "barrier_meV_per_formula_unit": {"r²SCAN+rVV10": 36.2, "r²SCAN": 24.6, "PBEsol": 28.3, "LDA": 39.5, "HSE06": 22.2}, "HSE06_along_the_band": {"about": "The r²SCAN+rVV10 top is image 9, where the start is 0. HSE06 was run on each inner image whose r²SCAN+rVV10 energy over the start is positive and exceeds 80% of HSE06's at that top, and its highest counts as its top. Its own path wasn't relaxed.", "energy_by_image_meV_per_formula_unit": {"2": 16.0, "3": 13.1, "4": 3.9, "8": 7.2, "9": 18.7, "10": 22.2, "11": 18.1}}, "polarisation_uC_per_cm2": {"r²SCAN+rVV10": 45.8, "r²SCAN": 43.6, "PBEsol": 46.4, "LDA": 49.2}, "steepest_slope_as_a_field_there_and_back_MV_per_cm": {"r²SCAN+rVV10": [21.1, 11.7], "r²SCAN": [18.0, 11.7], "PBEsol": [23.0, 12.4], "LDA": [19.2, 13.9]}, "reversed_state's_energy_meV_per_formula_unit": {"r²SCAN+rVV10": 16.3, "r²SCAN": 14.4, "PBEsol": 15.9, "LDA": 18.5}, "antipolar_shift_near_halfway_A": {"r²SCAN+rVV10": 0.27, "r²SCAN": 0.26, "PBEsol": 0.28, "LDA": 0.24}, "r²SCAN+rVV10": {"note": "A structure on the way lies below both polar states, so they're only metastable against it.", "anions'_mean_travel_against_the_cations_A": 0.517, "effective_charge_of_an_anion_over_that_travel_e": -1.92, "images": {"charge_switched_uC_per_cm2": [0.0, 6.6, 13.6, 19.6, 30.8, 41.7, 48.3, 52.6, 60.7, 69.2, 78.6, 85.7, 91.7], "energy_meV_per_formula_unit": [0.0, 10.6, 25.1, 25.1, 22.4, 6.5, -7.3, 9.2, 29.3, 36.2, 33.5, 24.4, 16.3], "largest_force_left_eV_per_A": 0.06}}, "top": {"r²SCAN+rVV10": {"a_b_c_A": [5.314, 5.097, 5.13], "angles_deg": [90.1, 85.3, 90.0], "volume_per_cation_site_A3": 34.62, "by_element": {"Sr": {"coordination": 5.9, "bond_A": 2.409, "bader_charge_e": 1.59}, "Hf": {"coordination": 6.4, "bond_A": 2.116, "bader_charge_e": 2.72}, "Zr": {"coordination": 6.3, "bond_A": 2.127, "bader_charge_e": 2.68}, "O": {"coordination": 3.2, "bond_A": 2.127, "bader_charge_e": -1.35}}, "mean_anion_shifts_from_fluorite_A": {"tetragonal_along_a": 0.38, "polar_along_c": -0.115, "antipolar_along_c": 0.254}, "mean_stress_in_the_plane_GPa": -0.3}, "gap_eV": {"r²SCAN+rVV10": 3.95, "HSE06": 5.06}}}, "across the cation planes": {"motion": "The threefold oxygens go on through a plane of cations, by the Pbcm structure. That moves charge the opposite way to the other two routes.", "barrier_meV_per_formula_unit": {"r²SCAN+rVV10": 149.2, "r²SCAN": 163.7, "PBEsol": 151.3, "LDA": 145.2, "HSE06": 181.1}, "polarisation_uC_per_cm2": {"r²SCAN+rVV10": 66.3, "r²SCAN": 68.0, "PBEsol": 66.1, "LDA": 65.4}, "steepest_slope_as_a_field_there_and_back_MV_per_cm": {"r²SCAN+rVV10": [16.4, 16.4], "r²SCAN": [17.2, 17.2], "PBEsol": [16.7, 16.7], "LDA": [16.9, 16.9]}, "reversed_state's_energy_meV_per_formula_unit": {"r²SCAN+rVV10": 0.8, "r²SCAN": 0.8, "PBEsol": 0.6, "LDA": 0.5}, "r²SCAN+rVV10": {"anions'_mean_travel_against_the_cations_A": 0.702, "effective_charge_of_an_anion_over_that_travel_e": -2.05, "images": {"charge_switched_uC_per_cm2": [0.0, 8.0, 18.3, 31.7, 48.0, 66.5, 84.7, 101.1, 114.5, 124.8, 132.7], "energy_meV_per_formula_unit": [0.0, 8.7, 38.7, 85.2, 129.3, 148.9, 129.6, 85.3, 39.0, 9.3, 0.8], "largest_force_left_eV_per_A": 0.06}}, "top": {"r²SCAN+rVV10": {"a_b_c_A": [5.314, 5.097, 4.919], "volume_per_cation_site_A3": 33.31, "by_element": {"Sr": {"coordination": 6.3, "bond_A": 2.472, "bader_charge_e": 1.59}, "Hf": {"coordination": 6.3, "bond_A": 2.131, "bader_charge_e": 2.72}, "Zr": {"coordination": 6.1, "bond_A": 2.135, "bader_charge_e": 2.67}, "O": {"coordination": 3.1, "bond_A": 2.124, "bader_charge_e": -1.35}}, "mean_anion_shifts_from_fluorite_A": {"tetragonal_along_a": 0.355, "polar_along_c": 0.605, "antipolar_along_c": 0.605}, "mean_stress_in_the_plane_GPa": 4.6}, "gap_eV": {"r²SCAN+rVV10": 3.7, "HSE06": 4.8}}}}, "easiest_uniform_route": {"r²SCAN+rVV10": "with the layers changing roles", "r²SCAN": "with the layers changing roles", "PBEsol": "with the layers changing roles", "LDA": "with the layers changing roles", "HSE06": "with the layers changing roles"}, "lowest_free_path_found": {"search": "PET-MAD relaxed 14 paths, towards 3 reversed states. The one that was kept, by its r²SCAN+rVV10 top, began as the route with the layers changing roles, taken as a moving front. It has 3 high summits in PET-MAD, of which r²SCAN+rVV10 refined 1.", "barrier_meV_per_formula_unit": {"r²SCAN+rVV10": 30.2, "r²SCAN": 23.0, "PBEsol": 26.3, "LDA": 35.0, "HSE06": 20.4}, "PET-MAD": {"deepest_well_on_the_way_under_both_polar_states_meV_per_formula_unit": 19}, "r²SCAN+rVV10": {"barrier_eV_per_cell": 0.97, "barrier_over_the_lowest_uniform_one": 0.83, "rows_of_oxygen_at_the_top": {"under a fifth of the way": 0, "on their way": 2, "over four fifths of the way": 14}}, "top": {"r²SCAN+rVV10": {"a_b_c_A": [5.314, 5.097, 5.099], "angles_deg": [90.2, 87.4, 90.0], "volume_per_cation_site_A3": 34.49, "by_element": {"Sr": {"coordination": 6.0, "bond_A": 2.42, "bader_charge_e": 1.6}, "Hf": {"coordination": 6.5, "bond_A": 2.122, "bader_charge_e": 2.73}, "Zr": {"coordination": 6.2, "bond_A": 2.129, "bader_charge_e": 2.68}, "O": {"coordination": 3.2, "bond_A": 2.13, "bader_charge_e": -1.36}}, "mean_anion_shifts_from_fluorite_A": {"tetragonal_along_a": 0.376, "polar_along_c": -0.185, "antipolar_along_c": 0.269}, "mean_stress_in_the_plane_GPa": 1.4}, "gap_eV": {"r²SCAN+rVV10": 4.04, "HSE06": 5.17}}}, "changes": {"from": "Hf0.5Zr0.5O2 with Sr on 3.12% of the cation sites and compensating vacancies on 1.56% of the O sites, as a (001) film at 0% biaxial strain", "the barrier to uniform reversal by the tetragonal structure, in meV per formula unit": {"r²SCAN+rVV10": -2.2, "r²SCAN": -3.5, "PBEsol": -0.9, "LDA": 1.3, "HSE06": -1.2, "methods_agree_on_the_sign": "too close to tell"}, "the barrier to uniform reversal with the layers changing roles, in meV per formula unit": "Not compared, as the two cases' bands pass by different structures halfway.", "the barrier to uniform reversal across the cation planes, in meV per formula unit": {"r²SCAN+rVV10": 1.2, "r²SCAN": 3.9, "PBEsol": 1.5, "LDA": -1.9, "HSE06": 4.7, "methods_agree_on_the_sign": "too close to tell"}, "the barrier on the lowest free path found, in meV per formula unit": {"r²SCAN+rVV10": -5.7, "r²SCAN": -12.5, "PBEsol": -5.7, "LDA": -0.1, "HSE06": -16.7, "methods_agree_on_the_sign": "too close to tell", "note": "The two paths lead to different reversed states, by different routes, which the methods can rank differently."}, "the polarisation that reverses by the tetragonal structure, in μC/cm²": {"r²SCAN+rVV10": -3.2, "r²SCAN": -3.6, "PBEsol": -3.1, "LDA": -2.3, "methods_agree_on_the_sign": "yes"}, "the polarisation that reverses across the cation planes, in μC/cm²": {"r²SCAN+rVV10": 1.2, "r²SCAN": 1.6, "PBEsol": 1.0, "LDA": 0.4, "methods_agree_on_the_sign": "yes"}}, "r²SCAN+rVV10_structure_at_the_top_with_the_layers_changing_roles": {"cell_A": [[10.629, 0.0, 0.0], [0.0, 10.193, 0.0], [0.845, -0.019, 10.226]], "fractional_positions": {"Sr": "0.0002 0.9835 0.0078", "Hf": "0.0202 0.9921 0.5419; 0.9790 0.2652 0.7797; 0.0296 0.4804 0.5214; 0.9789 0.7572 0.2793; 0.2795 0.2651 0.5233; 0.2689 0.7665 0.5372; 0.4829 0.2299 0.2570; 0.4807 0.2593 0.7818; 0.5060 0.4856 0.0389; 0.5252 0.4837 0.5277; 0.4753 0.7505 0.2760; 0.7402 0.0244 0.7603; 0.7579 0.2689 0.0401; 0.7771 0.2683 0.5296; 0.7543 0.7558 0.0390", "Zr": "0.9842 0.2287 0.2590; 0.0088 0.4910 0.0413; 0.0006 0.7209 0.7422; 0.2235 0.9970 0.2749; 0.2418 0.0213 0.7583; 0.2552 0.2610 0.0404; 0.2362 0.5221 0.2590; 0.2332 0.4921 0.7857; 0.2676 0.7689 0.0233; 0.5198 0.9880 0.0228; 0.5183 0.9896 0.5363; 0.4918 0.7300 0.7577; 0.7290 0.0091 0.2705; 0.7356 0.5195 0.2684; 0.7331 0.5004 0.7870; 0.7663 0.7698 0.5386", "O": "0.1451 0.1222 0.1346; 0.0611 0.0951 0.3717; 0.1814 0.0998 0.5873; 0.0737 0.1094 0.8260; 0.1076 0.3729 0.1676; 0.1912 0.4013 0.4187; 0.1182 0.3582 0.6563; 0.1323 0.3601 0.9131; 0.1603 0.6080 0.1027; 0.0652 0.6035 0.3598; 0.1579 0.6143 0.6330; 0.0695 0.5992 0.8733; 0.1151 0.8543 0.1645; 0.1532 0.8692 0.4165; 0.1192 0.8659 0.6616; 0.1852 0.8843 0.9003; 0.4060 0.1417 0.1002; 0.3153 0.1536 0.3525; 0.4147 0.1440 0.6292; 0.3179 0.1595 0.8700; 0.3598 0.3816 0.1632; 0.4415 0.3523 0.4166; 0.3676 0.3917 0.6580; 0.3863 0.3946 0.9106; 0.4003 0.6350 0.1309; 0.3143 0.6569 0.3710; 0.4168 0.6425 0.6022; 0.3227 0.6465 0.8578; 0.3603 0.8909 0.1550; 0.4041 0.8827 0.4120; 0.3705 0.8839 0.6610; 0.4414 0.8537 0.9134; 0.6425 0.1205 0.1273; 0.5634 0.0983 0.3675; 0.6702 0.1110 0.6014; 0.5689 0.1015 0.8536; 0.6079 0.3697 0.1640; 0.6882 0.4014 0.4220; 0.6173 0.3646 0.6622; 0.6341 0.3636 0.9115; 0.6516 0.6067 0.1128; 0.5649 0.6054 0.3636; 0.6597 0.6164 0.6342; 0.5748 0.6037 0.8794; 0.6036 0.8603 0.1541; 0.6577 0.8752 0.4126; 0.6204 0.8718 0.6669; 0.7114 0.9101 0.9250; 0.8852 0.1467 0.1187; 0.8130 0.1527 0.3633; 0.9128 0.1465 0.6230; 0.8193 0.1633 0.8679; 0.8584 0.3882 0.1649; 0.9377 0.3538 0.4174; 0.8671 0.3965 0.6600; 0.8813 0.4003 0.9138; 0.9002 0.6421 0.1256; 0.8143 0.6586 0.3712; 0.9188 0.6410 0.5974; 0.8280 0.6699 0.8624; 0.8470 0.8744 0.1655; 0.9073 0.8822 0.4238; 0.8740 0.8865 0.6803"}}, "notes_on_the_results": {"doubts": ["On the free path HSE06 has only a point at the r²SCAN+rVV10 top, and is much lower there. Its own top may lie elsewhere on that path and be higher."]}, "run_times": ["tighter r²SCAN+rVV10 relaxations of the phases in our DFT code, 6 runs (95 atoms): 65 to 88 s each on 8 vCPUs (AMD EPYC 9755, Intel Xeon).", "one route's r²SCAN+rVV10 relaxations and elastic bands in our DFT code, with starts and steps from PET-MAD, 4 runs (95 atoms): 677 to 1,497 s each on 8 vCPUs (AMD EPYC 9755).", "a search for paths with PET-MAD, and its r²SCAN+rVV10 saddles in our DFT code, 2 runs (95 atoms): 1,642 to 2,363 s each on 16 vCPUs (AMD EPYC 9755).", "r²SCAN+rVV10 single points in our DFT code, with a search for lower electronic states and Bader charges (95 atoms): 1,833 s on 8 vCPUs (AMD EPYC 9755).", "the phases, bands and saddle relaxed again in r²SCAN, in our DFT code, with steps from PET-MAD (95 atoms): 3,795 s on 8 vCPUs (AMD EPYC 9755).", "tighter r²SCAN relaxations of the phases in our DFT code (95 atoms): 239 s on 8 vCPUs (AMD EPYC 9755).", "r²SCAN single points in our DFT code, with a search for lower electronic states (95 atoms): 917 s on 8 vCPUs (AMD EPYC 9755).", "the phases, bands and saddle relaxed again in PBEsol, in our DFT code, with steps from PET-MAD (95 atoms): 2,093 s on 8 vCPUs (AMD EPYC 9755).", "tighter PBEsol relaxations of the phases in our DFT code (95 atoms): 193 s on 8 vCPUs (AMD EPYC 9755).", "PBEsol single points in our DFT code, with a search for lower electronic states (95 atoms): 258 s on 8 vCPUs (AMD EPYC 9755).", "the phases, bands and saddle relaxed again in LDA, in our DFT code, with steps from PET-MAD (95 atoms): 3,098 s on 8 vCPUs (AMD EPYC 9755).", "tighter LDA relaxations of the phases in our DFT code (95 atoms): 191 s on 8 vCPUs (AMD EPYC 9755).", "LDA single points in our DFT code, with a search for lower electronic states (95 atoms): 221 s on 8 vCPUs (AMD EPYC 9755).", "HSE06 single points in our DFT code, with a search for lower electronic states, 2 runs (95 atoms): 74 to 75 s each on one H100.", "r²SCAN+rVV10 single points in our DFT code, with a search for lower electronic states and Berry phases (95 atoms): 2,681 s on 8 vCPUs (AMD EPYC 9755).", "r²SCAN single points in our DFT code, with a search for lower electronic states and Berry phases (95 atoms): 3,385 s on 8 vCPUs (AMD EPYC 9755).", "PBEsol single points in our DFT code, with a search for lower electronic states and Berry phases (95 atoms): 803 s on 8 vCPUs (AMD EPYC 9755).", "LDA single points in our DFT code, with a search for lower electronic states and Berry phases (95 atoms): 756 s on 8 vCPUs (AMD EPYC 9755)."]}